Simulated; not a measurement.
{"formula": "CaTiO3", "space_group": "Pm-3m", "property": "surface energy and band edges", "of": {"face": "(1 0 0)", "terminations": ["TiO2, with CaO at 1.93 Å beneath it as cut", "CaO, with TiO2 at 1.93 Å beneath it as cut"]}, "method": {"name": "r²SCAN on a slab, with HSE06 for the band edges that are marked so", "program": "dft", "known_error": "In our tests on ten faces, ionisation energies were on average 0.4 eV off in HSE06 and 0.8 in r²SCAN, and up to 1.1 and 1.7 too low (MgO), and seven faces' affinities 0.3 and 0.4 eV off on average, and up to 0.9 and 1.2; the surface energy is untested."}, "notes": ["The band edges are the crystal's own, and leave out the face's states in the gap, which either side may hold.", "The cut breaks 27.0 Ca–O (2.72 Å) and 6.7 Ti–O (1.93 Å) bonds per nm², for the two new faces together.", "The slab's two sides differ, so its energy and stress are their means, and any pair of numbers is in the order of the terminations.", "The slab is bare and stoichiometric. A learned potential (PET-OMat) chose its cut and starting positions, from which r²SCAN relaxed it, with its middle held. A reconstruction may have been missed.", "The remaining notes are on the crystal's structure and ground state.", "The gap in r²SCAN is typically 20 to 30% too narrow, by our tests."], "caution": "Some of these results are doubtful; see the notes after them.", "values": {"mean_surface_energy_J_per_m2": 1.14, "ionisation_energy_eV": [5.88, 4.64], "electron_affinity_eV": [3.56, 2.31], "ionisation_energy_hse06_eV": [6.46, 5.29], "electron_affinity_hse06_eV": [3.05, 1.88], "filled_surface_states_above_valence_top_eV": 0.4, "empty_surface_states_below_conduction_bottom_eV": 0.27, "mean_tensile_surface_stress_averaged_over_directions_N_per_m": 1.5, "outer_atoms_move_out_from_slab_middle_A": [{"Ti": -0.1, "O": -0.02}, {"Ca": -0.33, "O": 0.03}]}, "structure": {"cell": {"a": 3.852}, "sites": [["Ca", "1a", 0, 0, 0], ["Ti", "1b", 0.5, 0.5, 0.5], ["O", "3c", 0, 0.5, 0.5]], "relaxed_in": "r²SCAN", "starting_structure": "a calculated one from the Materials Project", "slab": {"atoms": 30, "thickness_A": 23.1, "surface_cell": {"a": 3.85, "b": 3.85, "gamma": 90.0}}}, "ground_state": {"method": "r²SCAN", "program": "dft", "energy_above_hull_meV_per_atom": 66, "magnetic_order": "none"}, "notes_on_the_results": {"notes": ["Relaxed in a learned potential, the crystal itself gains a little by distorting, which may have lowered this surface energy by up to 0.10 J/m².", "The surface stress isn't converged with thickness: a thinner slab gives 1.8 N/m.", "Another cut of this face, which the learned potential puts about as low or lower, wasn't calculated to the end or failed a check.", "The remaining notes are on the crystal's structure and ground state.", "The crystal lies 66 meV per atom above another structure of this formula, a measured one (COD 1567488) in space group Pnma."]}, "run_times": {"this_property": ["The learned potential PET-OMat, first guess at the structure, which DFT may not use (5 atoms): 8 s on 4 vCPUs (AMD EPYC).", "The learned potential PET-OMat, screening and relaxations of candidate slabs, 3 runs (at most 128 atoms): from 84 s (1 face) to 3.4 min (7 faces) on 16 vCPUs (AMD EPYC), summing to 6.8 min.", "r²SCAN single point, 10 runs: from 6 s (5 atoms, 252 k-points) to 1.9 min (40 atoms, 18 k-points, cell with vacuum) on 4 vCPUs (Intel Xeon), summing to 7.3 min.", "r²SCAN single point, 7 runs (cell with vacuum): from 21 s (60 atoms, 9 k-points) to 60 s (90 atoms, 9 k-points) on 16 vCPUs (Intel Xeon), summing to 4.6 min.", "r²SCAN relaxation in a fixed cell (20 atoms, 25 k-points, cell with vacuum, 5 steps): 39 s on 4 vCPUs (Intel Xeon).", "r²SCAN relaxation in a fixed cell, 8 runs (cell with vacuum): from 17 s (30 atoms, 25 k-points, 6 steps) to 2.3 min (60 atoms, 15 k-points, 12 steps) on 16 vCPUs (Intel Xeon), summing to 8.9 min.", "r²SCAN single point with band energies, 5 runs (cell with vacuum): from 22 s (30 atoms, 36 k-points, bands at 23 k-points) to 2.3 min (90 atoms, 9 k-points, bands at 16 k-points) on 16 vCPUs (Intel Xeon), summing to 6.1 min.", "r²SCAN single point with band energies, 2 runs (5 atoms, bands at 1 k-point): 4 s (256 k-points) and 5 s (108 k-points) on 4 vCPUs (Intel Xeon).", "HSE06 single point (5 atoms, 256 k-points): 6 s on 16 vCPUs (AMD EPYC).", "HSE06 single point, 3 runs (cell with vacuum): from 41 s (20 atoms, 16 k-points) to 3.1 min (60 atoms, 4 k-points) on 16 vCPUs (Intel Xeon), summing to 5.0 min.", "r²SCAN relaxation in a fixed cell (40 atoms, 15 k-points, cell with vacuum, 7 steps): 2.5 min on 4 vCPUs (Intel Xeon Platinum 8488C).", "r²SCAN single point, 2 runs: 4 s (10 atoms, 126 k-points) and 67 s (40 atoms, 18 k-points, cell with vacuum) on 4 vCPUs (Intel Xeon 6975P-C).", "Together these used 9.2 vCPU-hours.", "These runs were for 5 cuts of its faces together."]}}